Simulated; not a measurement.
{"formula": "CaCoTeO6", "space_group": "C2", "property": "electronic permittivity and Born charges", "method": {"name": "HSE06 perturbation theory, with the ions held, on the structure from r²SCAN+U (U = 2.3 eV on Co), in its magnetic order", "program": "dft", "known_error": "In our tests of HSE06 on 15 magnetic insulators, beside four in which it gave no value or didn't finish, the electronic permittivity was typically 6% from the measured one, and no crystal's mean error was much over 10%, except in two compounds of Eu, whose values were 20 and 51% too high."}, "notes": ["The indices and the reflectance, at normal incidence, hold well below the gap and above the vibrations, and the polarisability is by Clausius and Mossotti's relation. A single permittivity is a mean over directions, and the single index and the reflectance follow from the mean electronic permittivity. The principal indices are listed lowest first, and the birefringence is their spread.", "Tensors have x along a and y in the plane of a and b, and a Born tensor is that of the atom at its site's listed position, with a row for each direction of the field. An element's sites are numbered in the structure's order.", "The structure's stability wasn't tested in HSE06.", "The values leave out spin–orbit coupling.", "The remaining notes are on the crystal's structure and ground state.", "The crystal's structure is within 0.1 Å of space group P312.", "In our tests on oxides, the gap in r²SCAN with a U missed measured ones by 0.5 eV on average, and was about as often too wide as too narrow.", "r²SCAN+U can choose the wrong magnetic order, or give one to a crystal that really has none.", "With a U, an order of the d orbitals can distort a crystal far more than it really does."], "caution": "The crystal's structure or ground state is in some doubt; see the notes after the results.", "values": {"electronic_permittivity": 4.34, "refractive_index": 2.08, "principal_refractive_indices": [1.777, 2.212, 2.226], "birefringence": 0.45, "reflectance_below_the_gap": 0.123, "electronic_polarisability_Å3_per_formula_unit": 13.8, "electronic_permittivity_tensor": [[4.88, 0, 0.12], [0, 4.96, 0], [0.12, 0, 3.17]], "born_charges_e": [{"site": "Ca", "mean": 2.78, "tensor": [[2.45, 0, 0.14], [0, 2.53, 0], [0, 0, 3.38]]}, {"site": "Co", "mean": 3.11, "tensor": [[3.9, 0, 0.47], [0, 3.79, 0], [0.25, 0, 1.64]]}, {"site": "Te", "mean": 4.98, "tensor": [[6.59, 0, -0.39], [0, 6.14, 0], [0.23, 0, 2.22]]}, {"site": "O1", "mean": -1.78, "tensor": [[-1.53, 0.49, -0.41], [0.18, -2.62, 0.23], [-0.49, 0.15, -1.18]]}, {"site": "O2", "mean": -1.9, "tensor": [[-2.31, -0.62, -0.21], [-1.12, -2.17, -0.65], [-0.07, -0.57, -1.22]]}, {"site": "O3", "mean": -1.76, "tensor": [[-2.62, 0.47, 0.51], [0.09, -1.44, 0.22], [0.32, 0.33, -1.21]]}]}, "structure": {"cell": {"a": 5.028, "b": 8.603, "c": 5.085, "beta": 90.57}, "sites": [["Ca", "2a", 0, 0, 0], ["Co", "2b", 0, 0.6699, 0.5], ["Te", "2b", 0, 0.331, 0.5], ["O", "4c", 0.129, 0.5019, 0.7071], ["O", "4c", 0.1795, 0.8087, 0.7086], ["O", "4c", 0.1908, 0.1835, 0.7113]], "relaxed_in": "r²SCAN+U (U = 2.3 eV on Co)", "starting_structure": "a guess, made by putting other elements into a structure that a learned potential had relaxed, and scaling its cell"}, "ground_state": {"method": "r²SCAN+U", "program": "dft", "energy_above_hull_meV_per_atom": 7, "magnetic_order": "ferromagnetic", "kind_of_order_is_decided_in_this_method": false}, "notes_on_the_results": {"notes": ["The remaining notes are on the crystal's structure and ground state.", "The crystal's relaxation began in space group P312 with 9 atoms in the primitive cell, and didn't keep that symmetry.", "The magnetic order is undecided, since the lowest states are too close to rank with confidence.", "The gap depends on the order: in r²SCAN+U and on the same k-points, another state, with opposed spins and no net moment, has a gap that is 0.07 eV wider."]}, "run_times": {"this_property": ["HSE06 single point (9 atoms, 36 k-points, spin-polarised): 60 s on 16 vCPUs (Intel Xeon).", "HSE06 DFPT permittivity and Born charges with their ground state (9 atoms, 36 k-points, further k-points of its own for the field's response, spin-polarised): 1.9 min on 16 vCPUs (AMD EPYC).", "Together these used 46 vCPU-minutes."]}}